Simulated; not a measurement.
{"formula": "GdIn3", "space_group": "Pm-3m", "property": "magnetic moments under pressure", "method": {"name": "r²SCAN, from cells of slightly less and more volume with the shape and atoms relaxed, at 0 K", "program": "dft", "known_error": "In our tests of r²SCAN on three strongly magnetic metals, the net moment's fall with pressure was within 12% of the measured one in two of them, but three times too small in YFe₂, and in 29 crystals whose d ln m/d ln V was 1 or more, another meta-GGA found no magnetic order in half, and typically differed by a factor of two in the rest."}, "notes": ["The remaining notes are on the crystal's structure and ground state.", "r²SCAN can choose the wrong magnetic order in a metal."], "structure": {"cell": {"a": 4.632}, "sites": [["Gd", "1a", 0, 0, 0], ["In", "3c", 0, 0.5, 0.5]], "relaxed_in": "r²SCAN", "starting_structure": "a calculated one from the Materials Project"}, "values": {"log_moment_slope_with_log_volume": 0.05, "hydrostatic_bulk_modulus_GPa": 60.3}, "ground_state": {"method": "r²SCAN", "program": "dft", "energy_above_hull_meV_per_atom": 0, "magnetic_order": "antiferromagnetic"}, "notes_on_the_results": {"notes": ["With 2% less and more volume (steps of 0.02 in ln V), and the shape and atoms relaxed, in the same magnetic order, the pressure changes by +1.26 and −1.15 GPa, which is a bulk modulus of 60.3 GPa.", "The integral of the spin density's size, which is 1.89 μB per atom, changes by −0.09% when squeezed and by +0.10% when stretched, so d ln m/d ln V is 0.05."]}, "run_times": {"this_property": ["r²SCAN relaxation in a fixed cell, 5 runs (8 atoms, 432 k-points, spin-polarised, 1 step): 12 to 15 s each on 16 vCPUs (AMD EPYC), summing to 65 s."]}}